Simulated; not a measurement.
{"formula": "Sr3Mg2Au3Sn", "space_group": "Amm2", "property": "electric field gradients and quadrupole couplings", "method": {"name": "r²SCAN", "program": "dft", "known_error": "These runs use's own PAW data, which differ from the ground state's."}, "notes": ["The gradients are for atoms at rest. Vzz is the tensor's principal value of largest size. A coupling is the size of eQVzz/h, for the isotope's tabulated quadrupole moment Q (Stone, IAEA, INDC(NDS)-0833, 2021). A site's number counts its element's sites in the structure's order.", "Spin–orbit coupling is left out, which can move the gradients at and beside Au and Sn. In our tests it moved some heavy elements' by next to nothing, and Bi's in Bi₂Se₃ by over half."], "caution": "Some of these results are doubtful; see the notes after them.", "structure": {"cell": {"a": 4.386, "b": 13.622, "c": 7.953}, "sites": [["Sr", "2a", 0, 0, 0], ["Sr", "4d", 0, 0.1993, 0.3587], ["Mg", "4e", 0.5, 0.1181, 0.6881], ["Au", "2a", 0, 0, 0.5945], ["Au", "4e", 0.5, 0.1762, 0.0579], ["Sn", "2b", 0.5, 0, 0.3448]], "relaxed_in": "r²SCAN", "starting_structure": "a calculated one, made by putting other elements into a structure from the Materials Project or the Crystallography Open Database and relaxing it with the learned potential PET-OMat"}, "values": {"sites": {"Sr1": {"Vzz_1e21_V_per_m2": 2.72, "asymmetry": 0.75, "isotope": "87Sr", "quadrupole_coupling_size_MHz": 20.1, "highest_NQR_line_MHz": 3.18}, "Sr2": {"Vzz_1e21_V_per_m2": -2.49, "asymmetry": 0.7, "isotope": "87Sr", "quadrupole_coupling_size_MHz": 18.4, "highest_NQR_line_MHz": 2.94}, "Mg": {"Vzz_1e21_V_per_m2": 0.76, "asymmetry": 0.19, "isotope": "25Mg", "quadrupole_coupling_size_MHz": 3.63, "highest_NQR_line_MHz": 1.08}, "Au1": {"Vzz_1e21_V_per_m2": 9.58, "asymmetry": 0.94, "Vzz_axis": "along b", "isotope": "197Au", "quadrupole_coupling_size_MHz": 127, "highest_NQR_line_MHz": 72.1}, "Au2": {"Vzz_1e21_V_per_m2": 25.3, "asymmetry": 0.03, "Vzz_axis": "along a", "isotope": "197Au", "quadrupole_coupling_size_MHz": 334, "highest_NQR_line_MHz": 167}, "Sn": {"Vzz_1e21_V_per_m2": -8.36, "asymmetry": 0.85}}}, "ground_state": {"method": "r²SCAN", "program": "dft", "energy_above_hull_meV_per_atom": 49, "magnetic_order": "none"}, "notes_on_the_results": {"notes": ["By Löwdin's projections in the DFT code, Au1's d orbitals hold 9.72 electrons, and dxy + dx²−y² − (dxz + dyz)/2 − dz² is −0.03, with z along the axis of Vzz; Au2's d orbitals hold 9.72 electrons, and dxy + dx²−y² − (dxz + dyz)/2 − dz² is +0.02, with z along the axis of Vzz. These counts move charge from anions to cations, so they compare only between sites with like neighbours, and to about 0.03 electron. A positive imbalance makes Vzz more positive, but uneven p orbitals, which aren't counted, often outweigh it.", "The gradient at Au1 and Au2 is less sure than the known error says. Those of linear gold(I) were 11 to 38% too small, and those of square-planar gold(III) up to 1.9 mm/s off, most of all where the measured one is near zero.", "At Sr1, Sr2, Mg and Sn, a coarser mesh of k-points may change the gradient by up to a quarter, or by 0.04 × 10²¹ V/m² where it is small.", "Where the asymmetry is near 1, Vzz's sign and axis say little."]}, "run_times": {"this_property": ["r²SCAN single point with electric field gradients (9 atoms, 1,728 k-points): 3.6 min on 4 vCPUs (Intel Xeon).", "r²SCAN single point with electric field gradients on a coarser k-mesh as a check (9 atoms, 792 k-points): 87 s on 4 vCPUs (Intel Xeon).", "r²SCAN single point (9 atoms, 384 k-points): 61 s on 4 vCPUs (AMD EPYC).", "Together these used 24 vCPU-minutes."]}}